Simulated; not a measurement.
{"formula": "MnIrO4", "space_group": "P2_1/c", "property": "band gap", "method": {"name": "HSE06, without phonons or spin–orbit coupling", "program": "dft", "known_error": "In our tests on 44 magnetic insulators of 3d metals, HSE06 missed the measured gap, mostly an edge of absorption, by 0.7 eV on average, and was usually too wide."}, "notes": ["HSE06's band edges were sought on its k-mesh, at points where the ground state's bands lie at or near their edges, and where its own levels pointed to a narrower gap. So a place that symmetry doesn't fix is usually taken from those bands, and is only rough.", "HSE06 with spin–orbit coupling isn't set up here for magnets.", "Spin–orbit coupling, which is left out, may change this gap.", "An atomic sphere holds only a third to three quarters of a 4d or 5d ion's spin.", "Coordinates of k are in the reciprocal axes of the conventional cell.", "The remaining notes are on the crystal's structure and ground state.", "r²SCAN+U can choose the wrong magnetic order, or give one to a crystal that really has none."], "caution": "Some of these results are doubtful; see the notes after them.", "structure": {"cell": {"a": 5.374, "b": 4.471, "c": 5.371, "beta": 111.8}, "sites": [["Mn", "2a", 0, 0, 0], ["Ir", "2d", 0.5, 0, 0.5], ["O", "4e", 0.1443, 0.2026, 0.3351], ["O", "4e", 0.3411, 0.6881, 0.6407]], "relaxed_in": "r²SCAN+U (U = 1.7 eV on Mn)", "starting_structure": "a calculated one from the Alexandria database"}, "values": {"band_gap_eV": 0.96, "gap_type": "indirect", "valence_top_at": "near k = (0.31, 0.21, −0.29)", "conduction_bottom_at": "zone-boundary point k = (0, 0.5, 0)", "least_direct_gap_eV": 1.24, "least_direct_gap_at": "near k = (0.17, 0.31, −0.21)", "band_gap_with_spin_orbit_eV": null, "sizes_of_the_largest_moments_within_atomic_spheres_μB": {"Mn": 2.63, "Ir": 0.41}}, "ground_state": {"method": "r²SCAN+U", "program": "dft", "energy_above_hull_meV_per_atom": 13, "band_gap_eV": 0.0, "band_gap_with_spin_orbit_eV": 0.0, "magnetic_order": "antiferromagnetic"}, "notes_on_the_results": {"notes": ["HSE06 can hold up moments and open a false gap in a compound of a 4d or 5d metal that is really a metal, as many ruthenates and molybdates are.", "The structure was relaxed as a metal's, since r²SCAN+U leaves it no gap.", "The remaining notes are on the crystal's structure and ground state.", "Against the structure on which the magnetic orders were first compared, the lowest one's relaxation strains the crystal by up to 1.3% and shifts atoms by up to 0.06 Å.", "The crystal comes out as a metal with its U, which suits insulators: a U favours moments, and an order of charges or orbitals that would open a gap can be missed.", "Spin–orbit coupling takes the ground state's density of states at the Fermi level from 0.08 to 0.15 per eV per atom."]}, "run_times": {"this_property": ["HSE06 single point with band energies, 5 runs (12 atoms, 126 k-points, spin-polarised): from 37 s to 69 s (both of those: bands at 10 k-points) on 16 vCPUs (AMD EPYC), summing to 4.1 min.", "PBEsol+U single point, 6 runs (12 atoms, 24 k-points, spin-polarised): 8 to 10 s each on 4 vCPUs (AMD EPYC), summing to 54 s.", "PBEsol+U search for the lowest filling of the orbitals (12 atoms, 24 k-points, spin-polarised, light settings): 17 s on 4 vCPUs (AMD EPYC).", "Together these used 71 vCPU-minutes."]}}